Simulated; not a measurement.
{"material": "amorphous W₅₀Ir₄₀Ta₁₀", "nominal_atomic_percent": {"Ir": 40.0, "Ta": 10.0, "W": 50.0}, "how_its_cells_were_made": "The learned potential PET-MAD-S 1.6 cooled 6 melts of about 100 atoms (starting temperature 2900 to 3400 K) at 24 to 220 K/ps, with its pressure corrected to DFT's, to 45% of their starting temperature, and then to 300 K in a few ps. VASP, in r²SCAN at one k-point, without spin, then relaxed each glass's atoms and volume at 0 K. So fast a quench leaves more disorder than a real glass has, and the composition may really crystallise or unmix.", "cell": "Number 5 of 5. One cell's values scatter about the glass's.", "atoms_in_the_cell": {"Ir": 40, "Ta": 10, "W": 50}, "structure": {"method": "A learned potential's quench, relaxed in r²SCAN by VASP.", "cubic_cell_side_angstrom": 11.681, "positions_angstrom": {"Ir": [[1.52, 0.79, 7.67], [6.94, 1.99, 10.78], [9.53, 5.1, 3.23], [5.73, 2.93, 5.73], [9.0, 5.59, 6.96], [8.96, 7.31, 4.69], [1.34, 4.37, 4.04], [10.79, 1.44, 6.98], [0.8, 8.09, 1.85], [10.17, 0.87, 3.27], [2.46, 5.02, 11.12], [4.01, 4.78, 8.75], [3.85, 9.24, 9.41], [6.59, 0.47, 6.61], [3.26, 8.94, 2.54], [5.28, 1.01, 4.0], [0.87, 0.9, 4.92], [9.38, 10.39, 1.66], [9.54, 5.61, 0.56], [1.79, 10.61, 1.08], [2.92, 3.73, 1.88], [8.09, 3.74, 8.83], [8.16, 10.34, 8.07], [3.13, 1.11, 0.87], [8.39, 2.91, 6.34], [3.67, 1.0, 9.19], [7.02, 6.42, 11.54], [5.01, 10.89, 2.05], [5.36, 3.94, 3.25], [1.16, 7.95, 6.69], [2.97, 6.51, 1.58], [11.6, 8.33, 4.46], [7.34, 6.49, 2.46], [3.76, 7.99, 5.86], [1.97, 5.43, 6.8], [2.16, 9.95, 4.86], [11.42, 1.69, 9.65], [3.35, 2.81, 7.05], [4.51, 6.88, 10.61], [9.62, 8.63, 9.5]], "Ta": [[2.05, 6.88, 4.1], [4.21, 5.22, 5.58], [1.71, 3.4, 9.0], [6.62, 8.82, 10.07], [5.8, 2.33, 8.28], [0.74, 9.0, 9.09], [0.59, 5.2, 1.67], [7.7, 2.46, 3.72], [10.45, 3.08, 4.7], [3.86, 0.39, 6.14]], "W": [[5.59, 1.9, 1.35], [5.42, 9.81, 7.18], [7.29, 5.01, 4.7], [7.59, 9.67, 5.66], [8.92, 6.08, 9.74], [10.69, 3.95, 8.03], [2.45, 8.44, 11.49], [11.07, 0.6, 0.54], [7.46, 11.54, 3.32], [2.61, 10.05, 7.44], [5.35, 8.25, 1.06], [10.06, 7.62, 2.29], [8.7, 1.23, 8.47], [4.27, 10.84, 11.24], [9.01, 0.31, 5.63], [11.16, 5.83, 5.51], [8.67, 8.33, 0.25], [4.87, 6.82, 3.33], [11.51, 7.22, 11.12], [7.55, 3.96, 1.24], [6.33, 7.33, 5.43], [5.05, 5.0, 0.95], [11.26, 9.74, 11.56], [5.03, 9.85, 4.49], [6.46, 5.02, 7.23], [11.59, 10.51, 6.2], [2.21, 6.7, 9.11], [10.03, 8.5, 6.84], [4.16, 2.9, 10.88], [6.13, 11.49, 9.38], [2.89, 0.18, 3.32], [0.22, 10.6, 3.03], [10.32, 3.16, 1.63], [1.59, 11.42, 10.24], [11.42, 4.64, 10.64], [5.01, 7.14, 8.03], [3.29, 2.71, 4.33], [0.89, 3.17, 6.31], [10.77, 11.01, 8.68], [9.63, 9.91, 4.17], [8.48, 1.24, 1.19], [6.12, 4.59, 10.11], [9.5, 2.81, 10.83], [7.15, 9.01, 2.92], [1.27, 2.6, 0.01], [6.94, 10.79, 0.44], [0.93, 1.97, 2.51], [11.28, 6.49, 8.4], [7.57, 7.68, 7.72], [8.91, 11.19, 10.6]]}}, "density": {"method": "The volume that VASP's r²SCAN gave after the learned potential's quench.", "known_error": "Against 31 measured amorphous metals it was 3% high on average, and its root-mean-square error in a change was 9%.", "g_per_cm3": 19.5}, "resistivity": {"method": "Calculated by the Kubo–Greenwood formula, in r²SCAN without spin, by our plane-wave PAW DFT code, at 500 eV on a shifted 3×3×3 mesh. The formula's delta function is broadened to a half-width of 0.1 eV at 1/e of its height. The conductivity is averaged over the axes. The structure is VASP's relaxed one, with no thermal motion, so the temperature enters only by the Fermi function. Spin–orbit coupling, localisation beyond the cell, and a real sample's impurities, voids and surfaces are left out.", "known_error": "It narrowly missed our bar on 93 measured amorphous metals with under 40% of Mn, Fe and Co. It was about 10% low on average, and the root-mean-square error of the logarithm was 26% (32% among films), against 53% for one constant. By a split made afterwards, the 71 that are based on transition metals give 21% against 28%, with 83% of clearly different pairs in the right order, where our bar is 85%. All ten that measure over 300 µΩ cm came out at 0.4 to 0.7 of that. Only one of the 93 held nitrogen, and none was a boride or phosphide of an early transition metal.", "cautions": ["Some of these results are doubtful; see the notes after them."], "at_300_k_microohm_cm": 165.0, "at_other_broadenings_microohm_cm": {"0.05 eV": 182.0, "0.2 eV": 154.0, "0.4 eV": 144.0}, "notes_on_the_results": {"cautions": ["In this cell, the program found no broadening at which the conductivity is level at 300 K.", "Among the checked alloys that were calculated at 100 to 200 µΩ cm, one constant did as well as this method (22%), so a small difference from another such alloy may not be real."]}}, "density_of_states": {"method": "Our sums over the same levels, in r²SCAN without spin, by our plane-wave PAW DFT code, each broadened by exp(−x²/s²) with s = 0.15 eV, and counting both spins.", "known_error": "It wasn't checked against measurements. A measured Sommerfeld coefficient is larger than the bare one, by the electrons' coupling to vibrations and spins.", "at_the_fermi_level_per_ev_and_atom": 0.66}, "run_times": ["r²SCAN ground state and Kubo–Greenwood sums in our DFT code (100 atoms): 394 s on 16 vCPUs (AMD EPYC)."]}